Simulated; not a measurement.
{"formula": "LiMn2(P2O7)2", "space_group": "P1", "property": "band gap", "method": {"name": "HSE06, without phonons or spin–orbit coupling", "program": "dft", "known_error": "In our tests on 44 magnetic insulators of 3d metals, HSE06 missed the measured gap, mostly an edge of absorption, by 0.7 eV on average, and was usually too wide."}, "notes": ["The least direct gap is taken within one spin.", "HSE06 can hold up moments and open a false gap in a compound that is really a metal, as many with one d electron or a mixed valence are.", "Coordinates of k are in the reciprocal axes of the conventional cell.", "The remaining notes are on the crystal's structure and ground state.", "r²SCAN+U can choose the wrong magnetic order, or give one to a crystal that really has none."], "caution": "The crystal's structure or ground state is in some doubt; see the notes after the results.", "values": {"band_gap_eV": 1.45, "gap_type": "indirect", "valence_top_at": "zone-boundary point k = (−0.5, 0.5, 0.5)", "conduction_bottom_at": "Γ", "least_direct_gap_eV": 1.68, "least_direct_gap_at": "zone-boundary point k = (0.5, 0, 0)", "sizes_of_the_largest_moments_within_atomic_spheres_μB": {"Mn": 3.23}}, "structure": {"cell": {"a": 4.922, "b": 6.238, "c": 8.85, "alpha": 102.89, "beta": 101.19, "gamma": 103.38}, "sites": [["Li", "1a", 0.0208, 0.0052, 0.0056], ["Mn", "1a", 0.4567, 0.4245, 0.3364], ["Mn", "1a", 0.8782, 0.898, 0.5985], ["P", "1a", 0.0323, 0.4227, 0.5882], ["P", "1a", 0.288, 0.8865, 0.3326], ["P", "1a", 0.423, 0.837, 0.8219], ["P", "1a", 0.913, 0.467, 0.1061], ["O", "1a", 0.0807, 0.7422, 0.1599], ["O", "1a", 0.1608, 0.3509, 0.1468], ["O", "1a", 0.1211, 0.9118, 0.4561], ["O", "1a", 0.199, 0.3976, 0.4614], ["O", "1a", 0.1753, 0.9476, 0.8159], ["O", "1a", 0.2449, 0.5623, 0.7551], ["O", "1a", 0.4437, 0.1096, 0.3061], ["O", "1a", 0.5069, 0.7485, 0.3672], ["O", "1a", 0.6185, 0.8802, 0.982], ["O", "1a", 0.5709, 0.8765, 0.6903], ["O", "1a", 0.7359, 0.4412, 0.2268], ["O", "1a", 0.7751, 0.3875, 0.934], ["O", "1a", 0.8037, 0.5522, 0.5435], ["O", "1a", 0.8682, 0.1997, 0.6053]], "relaxed_in": "r²SCAN+U (U = 1.7 eV on Mn)", "starting_structure": "a calculated one from the Materials Project"}, "ground_state": {"method": "r²SCAN+U", "program": "dft", "energy_above_hull_meV_per_atom": 78, "band_gap_eV": 0.41, "magnetic_order": "ferromagnetic", "kind_of_order_is_decided_in_this_method": false}, "notes_on_the_results": {"notes": ["Both edges belong to the majority spin.", "The remaining notes are on the crystal's structure and ground state.", "The crystal's relaxation moved far from the starting structure.", "The magnetic order is undecided, since the lowest states are too close to rank with confidence.", "The gap depends on the order: in r²SCAN+U and on the same k-points, another state, with opposed spins and no net moment, has a gap that is 0.13 eV wider."]}, "run_times": {"this_property": ["HSE06 single point with band energies (21 atoms, 40 k-points, bands at 5 k-points, spin-polarised): 2.6 min on 16 vCPUs (Intel Xeon)."]}}